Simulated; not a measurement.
{"formula": "Y2MgRhO6", "space_group": "P2_1/c", "property": "orbital make-up of the electronic states", "method": {"name": "r²SCAN, with Löwdin's projections of the states", "program": "our DFT code", "known_error": "In our tests on 61 crystals, our DFT code and VASP agreed within 0.05 eV on a centre and 1 point on a share nine times in ten, but another choice of orbitals often changes a share by 10 to 60% of itself, and typically moves a centre by 0.1 eV, or by 0.3 for an early metal's d and 0.7 for a metal's p."}, "notes": ["Our DFT code projects the states on free atoms' orbitals, made orthogonal by Löwdin's method, and our own script averages over energy, so counts and shares are approximate.", "A shell's centre is the mean energy of the middle 80% of its filled states, over all its element's atoms, and its marks are the means around their 10% and 90% points. Its count includes its share of the bonds, so a formally empty shell has one too.", "What a shell has below the lowest energy that is counted, as in the 2s bands of N, O and F, is left out, so its count can be short.", "Energies are from the valence-band top, and states are counted down to −12 eV. A shell may have gaps between its marks, so its centre is a mean and needn't be a level. Weight in a distant band can pull a mark far out, and the centre too.", "The shares of the highest filled and the lowest empty state are means over any states that are degenerate with them. Those within 0.3 eV can differ, since a flatter band nearby can outweigh that state.", "The rest of the states lies in shells that aren't named, such as most elements' outer s, or in no orbital, as between the atoms. Most metals' empty p shells aren't projected on, so their neighbours' counts and shares take in part of that weight.", "The d shell of Y is wide enough to take in part of the neighbours' states, so its weight in the filled states can be too high.", "The remaining notes are on the crystal's structure and ground state.", "r²SCAN can choose the wrong magnetic order, or give one to a crystal that really has none."], "caution": "The crystal's structure or ground state is in some doubt; see the notes after the results.", "structure": {"cell": {"a": 5.295, "b": 5.64, "c": 9.279, "beta": 125.14}, "sites": [["Y", "4e", 0.2703, 0.0728, 0.7474], ["Mg", "2a", 0, 0, 0], ["Rh", "2d", 0.5, 0, 0.5], ["O", "4e", 0.1378, 0.0404, 0.2537], ["O", "4e", 0.2491, 0.6952, 0.0597], ["O", "4e", 0.3773, 0.2015, 0.0598]], "relaxed_in": "r²SCAN", "starting_structure": "a calculated one from the Open Quantum Materials Database"}, "values": {"filled_shells": {"Y 4d": {"electrons_per_atom": 1.2, "centre_eV": -3.7, "lower_mark_eV": -5.6, "upper_mark_eV": -1.6}, "Rh 4d": {"electrons_per_atom": 7.0, "centre_eV": -3.32, "lower_mark_eV": -5.9, "upper_mark_eV": -0.2}, "O 2p": {"electrons_per_atom": 5.0, "centre_eV": -3.19, "lower_mark_eV": -5.5, "upper_mark_eV": -1.4}}, "shares_within_0.3_eV_of_the_valence_band_top_percent": {"Rh 4d": 53, "O 2p": 42, "Y 4d": 3, "the rest": 2}, "shares_within_0.3_eV_of_the_conduction_band_bottom_percent": {"Rh 4d": 56, "O 2p": 39, "Y 4d": 3, "the rest": 2}, "shares_of_the_highest_filled_state_percent": {"Rh 4d": 50, "O 2p": 45, "Y 4d": 3, "the rest": 2}, "shares_of_the_lowest_empty_state_percent": {"Rh 4d": 57, "O 2p": 37, "Y 4d": 3, "the rest": 3}}, "ground_state": {"method": "r²SCAN", "program": "our DFT code", "energy_above_hull_meV_per_atom": 20, "magnetic_order": "antiferromagnetic"}, "notes_on_the_results": {"notes": ["The remaining notes are on the crystal's structure and ground state.", "Without a U, the gap in r²SCAN of a compound with moments on an open d shell can be several times too narrow.", "The ground state leaves out spin–orbit coupling, which is strong on Rh, and can change or remove the moments, and with them the order and any gap."]}, "run_times": {"this_property": ["Our DFT code, r²SCAN single point with density of states (40 atoms, 80 k-points, 490-point k-mesh for the density of states, spin-polarised): 2.9 min on 16 vCPUs (AMD EPYC)."]}}